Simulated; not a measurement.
{"formula": "La2YSnO", "space_group": "P4/mmm", "property": "relaxed structure and formation energy", "method": {"name": "r²SCAN", "program": "dft", "known_error": "On compounds other than oxides and halides in our tests, it missed measured formation enthalpies by 0.06 eV per atom and volumes by 1.6% on average. Its competing phases and elements may have used any of our builds. Put on one zero, their energies agreed within 0.13 meV per atom in nine of ten, but about one magnetic run in fifty ended in another state."}, "notes": ["A learned potential took the relaxation's first steps, and DFT finished it. No distortion of lower symmetry was looked for, except any that an order of spins or orbitals brings, so the crystal may be unstable against one.", "The values with spin–orbit coupling rest on a further run, with no atom moved. All the others leave it out.", "The hull is built from a list of measured and predicted phases of these elements, in the same method. Most of those were relaxed by a learned potential and then loosely by DFT, which in a few left the potential's cell as it was.", "In our tests the cohesive energies of 22 transition metals missed by 0.4 eV per atom on average, and a compound carries its elements' errors in proportion.", "The states at the Fermi level are averaged over about 0.1 eV.", "Our list of phases has no other structure of this formula, so none was compared."], "structure": {"cell": {"a": 5.129, "c": 4.7}, "sites": [["La", "2e", 0, 0.5, 0.5], ["Y", "1a", 0, 0, 0], ["Sn", "1c", 0.5, 0.5, 0], ["O", "1b", 0, 0, 0.5]], "relaxed_in": "r²SCAN", "before_relaxation": {"source": "a calculated one from the Alexandria database", "space_group": "P4/mmm", "cell": {"a": 5.112, "c": 4.761}, "sites": [["La", "2e", 0, 0.5, 0.5], ["Y", "1a", 0, 0, 0], ["Sn", "1c", 0.5, 0.5, 0], ["O", "1b", 0, 0, 0.5]]}}, "values": {"formation_energy_eV_per_atom": -1.637, "energy_above_hull_meV_per_atom": 107, "cohesive_energy_eV_per_atom": 5.25, "band_gap_eV": 0.0, "states_at_fermi_level_per_eV_per_atom": 0.75, "unenhanced_sommerfeld_coefficient_mJ_per_K2_per_mol_of_atoms": 1.76, "density_g_per_cm3": 6.74, "volume_Å3_per_atom": 24.73, "magnetic_order": "none", "formation_energy_with_spin_orbit_eV_per_atom": -1.637, "band_gap_with_spin_orbit_eV": 0.0, "states_at_fermi_level_with_spin_orbit_per_eV_per_atom": 0.74, "dimensions_of_bonding": 3, "is_polar": false, "nearest_neighbours_Å": {"Y–O": 2.35, "La–O": 2.56, "La–Sn": 3.48}, "neighbours": {"La": "2 O at 2.56 Å (180° apart), 4 Y at 3.48 Å, 4 Sn at 3.48 Å and 4 La at 3.63 Å", "Y": "2 O at 2.35 Å (180° apart), 8 La at 3.48 Å and 4 Sn at 3.63 Å", "Sn": "8 La at 3.48 Å and 4 Y at 3.63 Å [cuboctahedron]", "O": "2 Y at 2.35 Å and 4 La at 2.56 Å [OY₂La₄ octahedron]"}, "lowest_mixture_of_other_formulas": [{"formula": "La3Sn", "space_group": "Pm-3m", "share_of_atoms": 0.4, "formation_energy_eV_per_atom": -0.556, "structure_is_from": "the Materials Project"}, {"formula": "La2Y2Sn2O", "space_group": "I4/mmm", "share_of_atoms": 0.35, "formation_energy_eV_per_atom": -1.581, "structure_is_by_analogy": true}, {"formula": "Y2O3", "space_group": "Ia-3", "share_of_atoms": 0.25, "formation_energy_eV_per_atom": -3.871, "structure_is_from": "the Materials Project"}], "energy_above_that_mixture_meV_per_atom": 107}, "notes_on_the_results": {"notes": ["The formation energy is relative to double hcp La, hcp Y (ferromagnetic in r²SCAN, unlike the real metal; the moments lower that metal by about 40 meV per Y atom), grey Sn and O₂ molecules.", "No lower state came from starting with parallel or opposed spins."]}, "run_times": {"relaxation_and_ground_state": ["The learned potential PET-MAD, first guess at the structure, which DFT may not use (5 atoms): 8 s on 4 vCPUs (Intel Xeon).", "r²SCAN single point, 10 runs: from 4 s (5 atoms, 256 k-points, light settings) to 16 s (10 atoms, 128 k-points, spin-polarised, light settings) on 4 vCPUs, summing to 81 s.", "r²SCAN single point (10 atoms, 5×5×5 k-mesh, spin-polarised, light settings): 6 s on 16 vCPUs (Intel Xeon).", "r²SCAN relaxation (5 atoms, 288 k-points, 5 steps): 8 s on 4 vCPUs (AMD EPYC).", "r²SCAN single point with band energies (5 atoms, 360 k-points, bands at 183 k-points): 8 s on 4 vCPUs (AMD EPYC).", "r²SCAN single point with density of states (5 atoms, 192 k-points, 1,536-point k-mesh for the density of states): 8 s on 4 vCPUs (AMD EPYC).", "r²SCAN+SOC single point with density of states (5 atoms, 192 k-points, 1,536-point k-mesh for the density of states): 16 s on 16 vCPUs (Intel Xeon).", "Together these used 13 vCPU-minutes."]}}